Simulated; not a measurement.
{"formula": "Hf2RhIr", "space_group": "Pmmn", "property": "optical response and colour of a metal", "method": {"name": "r²SCAN", "program": "dft", "known_error": "In our tests on 21 metals, its reflectance near 633 nm missed the measured one by 4 percentage points in the median, but by 19 to 28 in copper, TiN and AuAl₂, and in an earlier test by 38 in VN."}, "notes": ["The spectrum is that of independent particles, without local fields or spin–orbit coupling. The free electrons' damping isn't calculated, but taken as 0.1 eV. The transitions between bands are smeared by 0.1 eV, and their lifetimes, which would smooth peaks and dips, are left out.", "A reflectance is a flat surface's at normal incidence, and the colour is that of its mirror reflection in daylight. They and ε are means over polarisations. The film is free-standing and has that mean ε, and the sunlight is AM1.5G. The sphere is far smaller than the wavelength, and a value for a range is a mean over photon energy. The dip is the lowest clear local minimum from 390 to 750 nm, and its place is only rough.", "The lowest plasmon is taken as the first energy at which ε₁ rises through zero with an ε₂ under 2, or under 5 if that zero is sharp. The strongest peak of energy loss can lie far higher. Over 8 eV ε₁ often grazes zero, so the plasmon can be many eV wide, and another zero could have counted. Its energy hasn't been tested against measurement."], "caution": "The crystal's structure or ground state is in some doubt; see the notes after the results.", "structure": {"origin_choice": 2, "cell": {"a": 4.632, "b": 6.162, "c": 4.856}, "sites": [["Hf", "4e", 0.25, 0.5017, 0.235], ["Rh", "2a", 0.25, 0.25, 0.6992], ["Ir", "2b", 0.25, 0.75, 0.726]], "relaxed_in": "r²SCAN", "starting_structure": "a calculated one from the Open Quantum Materials Database"}, "values": {"unscreened_plasma_energy_of_free_electrons_eV": 4.75, "least_unscreened_plasma_energy_over_polarisations_eV": 3.98, "polarisation_of_plasmon_and_onset": "along a", "lowest_plasmon_eV": 13.65, "interband_onset_eV": null, "reflectance_percent": {"450 nm": 41, "550 nm": 45, "633 nm": 51, "650 nm": 52}, "permittivity_at_633_nm": {"ε1": -1.8, "ε2": 15}, "dip_in_reflectance": {"wavelength_nm": 390, "reflectance_percent": 39}, "interband_ε2": {"0.5 eV": 76, "0.75 eV": 40, "1 eV": 34, "1.25 eV": 29, "1.5 eV": 20, "2 eV": 14, "3 eV": 11, "5 eV": 13}, "plasmonic_quality_−ε1/ε2_at_633_nm": 0.12, "colour_CIELAB": {"L*": 73, "a*": 3, "b*": 5, "C*": 6}, "sunlight_absorbed_by_an_opaque_piece_percent": 42, "daylight_through_a_10_nm_film_percent": 32, "width_of_hyperbolic_range_eV": 0.0, "absorption_of_a_small_sphere_in_water_um2_per_um3": {"400 to 700 nm": 17, "700 to 1350 nm": 5.9}, "mean_interband_ε2_from_800_to_2500_nm": 36}, "ground_state": {"method": "r²SCAN", "program": "dft", "energy_above_hull_meV_per_atom": 75, "magnetic_order": "none"}, "notes_on_the_results": {"notes": ["The free electrons' plasma energy is 4.75 eV (5.1 along a, 4.0 along b and 5.1 along c). The plasmon is given for light polarised along a, where the crystal conducts best. That polarisation's ε₁ first rises through zero at 2.04 eV, but with an ε₂ of 12 that is too damped to count as a plasmon. The lowest zero that is sharp, or has little loss, is the plasmon at 13.65 eV.", "Up to 8 eV, the mean ε₂ of the transitions between bands has a local peak of 16 at 4.3 eV. For light polarised along a, the ε₂ of the transitions between bands is already over 1 at 0.3 eV, the lowest energy that is looked at, so no onset is given. A clear window, in which it stays under 1 just above the plasmon, is looked for only where the plasmon lies under 5 eV.", "At 633 nm, depending on the polarisation, it reflects 48% along a, 55% along b and 50% along c, a contrast of 6 points by the unrounded values.", "The absorption of a small sphere of it in water has no strong, clear peak between 0.5 and 5 eV, but rises to 40 μm² per μm³ by 5 eV. The sphere's plasmon needs ε₁ near −3.5 and a small ε₂.", "From 4.35 eV to 5.08 eV, ε₁ is negative for one polarisation and positive for another, and that is the widest of several such stretches. But to count as hyperbolic it has to be larger in size than ε₂ in both, and no such range is 0.05 eV wide. Within that stretch it comes nearest at 4.67 eV, where ε is 2.2 + 16i along a, −1.7 + 13i along b and 1.7 + 15i along c.", "The remaining notes are on the crystal's structure and ground state.", "The crystal lies 75 meV per atom above another structure of this formula, one from OQMD in space group Cmcm."]}, "run_times": {"this_property": ["r²SCAN single point with independent-particle optics (8 atoms, 420 k-points, 210-point k-mesh for the optics, 170 bands, k·p interpolation between the k-points): 2.3 min on 4 vCPUs (Intel Xeon)."]}}